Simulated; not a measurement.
{"formula": "HfTi2Nb2", "space_group": "P2_1/m", "property": "optical response and colour of a metal", "method": {"name": "r²SCAN", "program": "dft", "known_error": "In our tests on 21 metals, its reflectance near 633 nm missed the measured one by 4 percentage points in the median, but by 19 to 28 in copper, TiN and AuAl₂, and in an earlier test by 38 in VN."}, "notes": ["The spectrum is that of independent particles, without local fields or spin–orbit coupling. The free electrons' damping isn't calculated, but taken as 0.1 eV. The transitions between bands are smeared by 0.1 eV, and their lifetimes, which would smooth peaks and dips, are left out.", "A reflectance is a flat surface's at normal incidence, and the colour is that of its mirror reflection in daylight. They and ε are means over polarisations. The film is free-standing and has that mean ε, and the sunlight is AM1.5G. The sphere is far smaller than the wavelength, and a value for a range is a mean over photon energy.", "The lowest plasmon is taken as the first energy at which ε₁ rises through zero with an ε₂ under 2, or under 5 if that zero is sharp. The strongest peak of energy loss can lie far higher. Over 8 eV ε₁ often grazes zero, so the plasmon can be many eV wide, and another zero could have counted. Its energy hasn't been tested against measurement."], "structure": {"cell": {"a": 5.462, "b": 4.857, "c": 7.181, "beta": 102.9}, "sites": [["Hf", "2e", 0.2223, 0.25, 0.2465], ["Ti", "2e", 0.0881, 0.25, 0.8212], ["Ti", "2e", 0.8026, 0.25, 0.4337], ["Nb", "2e", 0.4952, 0.25, 0.6608], ["Nb", "2e", 0.6485, 0.25, 0.0412]], "relaxed_in": "r²SCAN", "starting_structure": "a calculated one from the Alexandria database"}, "values": {"unscreened_plasma_energy_of_free_electrons_eV": 2.49, "least_unscreened_plasma_energy_over_polarisations_eV": 2.22, "polarisation_of_plasmon_and_onset": "in the direction in which the crystal conducts best", "lowest_plasmon_eV": 18.88, "interband_onset_eV": null, "reflectance_percent": {"450 nm": 52, "550 nm": 56, "633 nm": 63, "650 nm": 64}, "permittivity_at_633_nm": {"ε1": -8.3, "ε2": 20}, "interband_ε2": {"0.5 eV": 135, "0.75 eV": 99, "1 eV": 67, "1.25 eV": 47, "1.5 eV": 32, "2 eV": 20, "3 eV": 16, "5 eV": 11}, "plasmonic_quality_−ε1/ε2_at_633_nm": 0.41, "colour_CIELAB": {"L*": 80, "a*": 4, "b*": 4, "C*": 5}, "sunlight_absorbed_by_an_opaque_piece_percent": 34, "daylight_through_a_10_nm_film_percent": 24, "width_of_hyperbolic_range_eV": 0.0, "absorption_of_a_small_sphere_in_water_um2_per_um3": {"400 to 700 nm": 14, "700 to 1350 nm": 3.4}, "mean_interband_ε2_from_800_to_2500_nm": 71}, "ground_state": {"method": "r²SCAN", "program": "dft", "energy_above_hull_meV_per_atom": 87, "magnetic_order": "none"}, "notes_on_the_results": {"notes": ["The free electrons' plasma energy is 2.49 eV (2.7 nearly perpendicular to the ab plane, 2.5 along b and 2.2 at 6° from a). The plasmon is given for light polarised in the direction in which the crystal conducts best. That polarisation's ε₁ first rises through zero at 0.50 eV, but with an ε₂ of 130 that is too damped to count as a plasmon. The lowest zero that is sharp, or has little loss, is the plasmon at 18.88 eV.", "For light polarised in the direction in which the crystal conducts best, the ε₂ of the transitions between bands is already over 1 at 0.3 eV, the lowest energy that is looked at, so no onset is given. A clear window, in which it stays under 1 just above the plasmon, is looked for only where the plasmon lies under 5 eV.", "At 633 nm, depending on the polarisation, the reflectance runs from 61 to 64%, a contrast of 2 points by the unrounded values.", "The absorption of a small sphere of it in water has no strong, clear peak between 0.5 and 5 eV, but rises to 48 μm² per μm³ by 5 eV. The sphere's plasmon needs ε₁ near −3.5 and a small ε₂.", "From 0.3 eV, the lowest energy that is looked at, to 0.71 eV, ε₁ is negative for one polarisation and positive for another, and that is the widest of several such stretches. But to count as hyperbolic it has to be larger in size than ε₂ in both, and no such range is 0.05 eV wide. Within that stretch it comes nearest at 0.60 eV, where ε is −20 + 114i along b and 11 + 118i at 18° from c."]}, "run_times": {"this_property": ["r²SCAN single point with independent-particle optics (10 atoms, 336 k-points, 168-point k-mesh for the optics, 182 bands, k·p interpolation between the k-points): 48 s on 16 vCPUs (AMD EPYC)."]}}